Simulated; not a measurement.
{"formula": "BaAu5", "space_group": "R32", "property": "Bader charges", "method": {"name": "r²SCAN, with Bader's analysis of the density", "program": "our DFT code", "known_error": "In our tests on over 100 crystals, our DFT code's and VASP's mean charges of an element differed by 0.01 e in the median, and by about 0.3 e at most, in perchlorates, where our DFT code's match a calculation with all the electrons."}, "notes": ["A Bader charge is not an oxidation state: in a salt it's usually smaller, and in an alloy it also counts how the atoms share the space.", "Our own script averages the atoms' charges, and gives any maximum of the density on a bond between two like atoms of a non-metal or metalloid to those atoms.", "Electrons between the atoms, as in an electride, count as an atom's unless the density has a maximum there.", "The values leave out spin–orbit coupling."], "caution": "The crystal's structure or ground state is in some doubt; see the notes after the results.", "values": {"mean_charges_e": {"Ba": 1.38, "Au": -0.28}, "mean_basin_volumes_Å3": {"Ba": 23.4, "Au": 23.3}}, "structure": {"cell": {"a": 6.367, "c": 11.941}, "sites": [["Ba", "3a", 0, 0, 0], ["Au", "6c", 0, 0, 0.293], ["Au", "9e", 0.252, 0, 0.5]], "relaxed_in": "r²SCAN", "starting_structure": "a guess, made by putting other elements into a known structure and scaling its cell"}, "ground_state": {"method": "r²SCAN", "program": "our DFT code", "energy_above_hull_meV_per_atom": 200, "magnetic_order": "none"}, "notes_on_the_results": {"notes": ["The remaining notes are on the crystal's structure and ground state.", "The crystal's relaxation moved far from the starting structure.", "The crystal lies 200 meV per atom above another structure of this formula, a measured one (COD 1510547) in space group P6/mmm."]}, "run_times": {"this_property": ["Our DFT code, r²SCAN single point with Bader charges (6 atoms, 9×9×9 k-mesh): 38 s on 4 vCPUs (Intel Xeon)."]}}